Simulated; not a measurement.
{"material": "amorphous Si₇₆La₂₄ oxynitride with 18% N", "nominal_atomic_percent": {"La": 8.81, "N": 11.39, "O": 51.91, "Si": 27.89}, "how_its_cells_were_made": "The learned potential PET-MAD-S 1.6 cooled 6 melts of about 99 atoms (starting temperature 3800 to 4300 K) at 83 to 96 K/ps, with its pressure corrected to DFT's, to 45% of their starting temperature, and then to 300 K in a few ps. VASP, in r²SCAN+rVV10 without spin, then relaxed each glass's atoms and volume at 0 K. Springs kept the hot anions from pairing. So fast a quench leaves more disorder than a real glass has, and the composition may really crystallise or unmix.", "cell": "Number 6 of 6. One cell's values scatter about the glass's.", "atoms_in_the_cell": {"La": 8, "N": 12, "O": 52, "Si": 29}, "structure": {"method": "A learned potential's quench, last relaxed in r²SCAN+rVV10 by our DFT code.", "cubic_cell_side_angstrom": 11.282, "positions_angstrom": {"La": [[1.29, 6.71, 6.77], [2.68, 9.53, 10.59], [5.95, 1.31, 10.14], [6.05, 9.78, 7.19], [0.86, 2.36, 6.3], [3.21, 4.11, 10.22], [0.06, 4.95, 1.35], [9.02, 5.87, 4.55]], "N": [[5.14, 1.08, 6.51], [8.11, 8.47, 8.32], [6.34, 7.19, 6.94], [8.47, 9.8, 5.87], [9.26, 6.98, 6.65], [9.76, 2.86, 1.08], [3.87, 10.5, 4.73], [3.72, 5.97, 6.05], [10.49, 9.72, 7.31], [9.84, 9.94, 9.94], [0.87, 8.24, 9.1], [2.36, 0.61, 6.61]], "O": [[5.98, 3.82, 6.79], [5.44, 2.71, 2.92], [8.87, 8.84, 0.99], [10.16, 4.17, 3.4], [7.75, 2.63, 8.11], [6.54, 10.31, 4.14], [9.08, 10.57, 3.37], [0.02, 5.65, 8.77], [1.59, 6.77, 2.48], [8.51, 4.16, 6.01], [5.89, 6.69, 4.33], [2.18, 9.27, 6.66], [3.88, 0.46, 11.2], [6.79, 7.24, 1.81], [3.72, 10.22, 8.51], [3.41, 4.17, 3.87], [9.02, 1.86, 3.54], [8.67, 1.51, 10.13], [0.07, 0.49, 3.0], [0.82, 3.86, 10.65], [9.37, 6.45, 2.11], [7.62, 3.86, 2.42], [6.87, 10.36, 9.91], [0.04, 7.06, 4.65], [8.24, 8.23, 3.59], [0.12, 10.01, 0.82], [0.63, 9.23, 3.19], [7.26, 1.7, 1.01], [7.71, 5.31, 8.28], [10.22, 0.54, 5.41], [4.56, 8.41, 5.87], [3.14, 2.15, 1.88], [1.33, 3.37, 8.24], [9.27, 0.12, 0.89], [10.04, 3.43, 8.98], [2.39, 6.12, 9.44], [1.15, 10.75, 8.82], [4.79, 0.05, 2.33], [10.1, 1.23, 7.69], [2.44, 8.02, 4.5], [5.54, 3.38, 0.33], [4.34, 6.32, 2.29], [2.59, 5.08, 0.92], [1.48, 4.59, 5.63], [3.51, 3.26, 6.42], [3.09, 7.8, 0.55], [4.67, 2.67, 8.76], [2.27, 10.88, 1.76], [4.91, 8.75, 2.9], [3.33, 1.69, 4.35], [8.23, 11.08, 7.96], [0.24, 6.69, 11.24]], "Si": [[4.88, 2.65, 7.13], [5.14, 6.83, 5.85], [6.42, 3.03, 1.64], [2.94, 6.53, 1.51], [8.86, 1.63, 0.48], [3.75, 0.73, 5.62], [0.89, 6.71, 9.79], [1.07, 7.75, 3.66], [3.19, 9.11, 5.38], [9.53, 11.1, 6.8], [8.06, 9.71, 4.25], [7.8, 6.83, 7.65], [3.12, 4.55, 5.46], [2.37, 10.62, 7.67], [9.15, 3.2, 2.61], [9.82, 9.99, 0.35], [5.04, 10.24, 3.5], [9.17, 2.12, 8.7], [8.37, 7.67, 2.0], [3.53, 0.62, 1.47], [9.92, 0.57, 3.81], [5.52, 7.24, 2.84], [9.22, 8.62, 6.91], [3.86, 2.75, 3.25], [0.22, 4.05, 9.18], [7.52, 4.03, 7.24], [8.26, 9.93, 9.21], [11.19, 9.59, 8.86], [0.75, 10.51, 2.24]]}}, "density": {"method": "The volume that VASP's r²SCAN+rVV10 gave after the learned potential's quench.", "known_error": "It was 4% from the measured density (root mean square) in 45 oxide glasses and dense films.", "g_per_cm3": 3.38}, "thermal_conductivity": {"method": "Calculated by the harmonic theory of Allen and Feldman, in r²SCAN+rVV10 without spin, by our plane-wave PAW DFT code. That relaxed the cell's atoms again at its volume, to 0.003 eV/Å, and found its force constants by perturbation theory, at 500 eV and Γ. They were interpolated to 4×4×4 wavevectors, with the long-ranged forces of the Born charges. A mode's diffusivity sums its couplings to the others by the heat flux, and we gave that sum's delta function a Gaussian's standard deviation of 1.4 meV, which is four spacings of the lower half of the modes. The modes have Bose–Einstein statistics, and the structure is frozen at every temperature. Anharmonicity, the long free paths of sound waves, any electrons' heat and a film's interfaces are left out.", "known_error": "It usually reads low, and it failed its check on films. For about 55 bulk oxide glasses at room temperature, it gave a median 0.8 of the measured value, and 0.65 to 1.1 for eight in ten. About a quarter of those were measured as diffusivities, which we multiplied by our own heat capacities. For 19 oxide and nitride films the median was 0.8 too, but that range was 0.5 to 1.6, and it predicted the changes between one laboratory's films no better than assuming none. In–Zn and In–Ga–Zn oxides read 0.45 to 0.75, and no oxide of Hf or Zr could be checked. Other temperatures are nearly unchecked, and the cold values can be much lower still, as Si₃N₄'s was at 100 K.", "at_300_k_w_per_m_k": 0.707, "along_x_y_and_z_at_300_k_w_per_m_k": [0.728, 0.708, 0.684], "by_temperature_w_per_m_k": {"100 K": 0.331, "150 K": 0.469, "200 K": 0.572, "250 K": 0.648, "300 K": 0.707, "400 K": 0.788, "500 K": 0.839, "600 K": 0.872}}, "dielectric_response": {"method": "Perturbation theory in r²SCAN+rVV10 by our DFT code, on a shifted 2×2×2 mesh, with the ions' part from the harmonic modes at Γ. One soft mode can dominate that part in a cell.", "known_error": "These weren't themselves checked against measurements. In 356 oxide cells both constants were a median 2% above those of a method in VASP, whose static constant erred by about 25% against measured oxides. That one was 1.6 to 1.8 times too high for five of nine films with much La or Zr, and only 0.4 to 0.6 of the four highest measured constants, those of Nb₂O₅, SrTa₂O₆, LaLuO₃ and a bismuth borate.", "electronic_dielectric_constant": 2.92, "static_dielectric_constant": 8.49, "mean_born_charges_e": {"La": 3.9, "N": -2.21, "O": -1.88, "Si": 3.2}}, "run_times": ["r²SCAN+rVV10 relaxation, perturbation theory with a field and Allen–Feldman sums in our DFT code (101 atoms): 464 s on 16 vCPUs (AMD EPYC)."]}